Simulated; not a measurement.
{"formula": "Rb2SOF4", "space_group": "Cmcm", "property": "spin–orbit splittings at the band edges", "method": {"name": "r²SCAN with spin–orbit coupling", "program": "dft", "known_error": "In our tests on 11 semiconductors with no atom heavier than tellurium, r²SCAN's split-off energies were typically 5% under the measured ones (in Carrier and Wei, arXiv:cond-mat/0403409), while its gaps are usually too narrow, and its spin splittings have had only one test against measurement (Sakano et al., arXiv:1205.3005)."}, "notes": ["The bands, and so the gap, were made self-consistent with spin–orbit coupling, with no atom moved.", "The crystal has an inversion, which with time reversal keeps every level twofold, so no band's spins are split.", "Coordinates of k are in the reciprocal axes of the conventional cell.", "The remaining notes are on the crystal's structure and ground state.", "The gap of a halide in r²SCAN is typically 25 to 35% too narrow, by our tests."], "structure": {"cell": {"a": 6.056, "b": 13.695, "c": 6.732}, "sites": [["Rb", "4c", 0, 0.0405, 0.25], ["Rb", "4c", 0, 0.7359, 0.25], ["S", "4c", 0, 0.376, 0.25], ["O", "4c", 0, 0.2706, 0.25], ["F", "16h", 0.2275, 0.3854, 0.051]], "relaxed_in": "r²SCAN", "starting_structure": "a calculated one, made by putting other elements into a structure from the Materials Project or the Crystallography Open Database and relaxing it with the learned potential PET-OMat"}, "values": {"r²SCAN_gap_without_the_coupling_eV": 5.32, "r²SCAN_gap_with_the_coupling_eV": 5.32, "valence_top_at": "near k = (0.39, 0, 0.06)", "conduction_bottom_at": "near k = (0, 0, 0.25)", "valence_spin_splitting_meV": 0, "valence_spin_splitting_coefficient_α_eV_Å": 0, "conduction_spin_splitting_meV": 0, "conduction_spin_splitting_coefficient_α_eV_Å": 0}, "ground_state": {"method": "r²SCAN", "program": "dft", "energy_above_hull_meV_per_atom": 10, "magnetic_order": "none"}, "notes_on_the_results": {"notes": ["Without the coupling, neither edge is a threefold level that lies clear of the other bands, so no split-off energy is given."]}, "run_times": {"this_property": ["r²SCAN+SOC single point with band energies (16 atoms, 36 k-points, with a search for the band edges over many further k-points): 7 s on 16 vCPUs (AMD EPYC)."]}}